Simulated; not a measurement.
{"formula": "As2Se3", "space_group": "P2_1/c", "property": "point defect", "of": {"defect": "P on Se's site", "site": ["Se", "4e", 0.1291, 0.6195, 0.5972]}, "method": {"name": "r²SCAN+rVV10 supercell at one k-point, searched from several starting structures in PBEsol, corrected for its size, and set against HSE06's band edges, with the energies of the states that are stable or nearly so from a larger supercell of 120 atoms", "program": "VASP 6.6.1, with our DFT code for the band edges and the permittivity, and pydefect 0.10.1 for the correction", "known_error": "Twenty-four acceptors' levels were 0.26 eV from measured ones on average, and mostly too deep; formation energies were 0.5 eV off for Schottky and Frenkel pairs, nearly all in halides, and a like calculation of neutral oxygen vacancies was 0.8 eV off; those tests had no larger supercell, with which 21 acceptors' error fell from 0.22 to 0.16 eV."}, "notes": ["Only the nearest neighbours are listed, so longer bonds may be left out. An element's sites are numbered in the order in which the structure lists them.", "The remaining notes are on the crystal's structure and ground state.", "The gap in r²SCAN+rVV10 is typically 20 to 30% too narrow, by our tests."], "structure": {"cell": {"a": 4.327, "b": 10.001, "c": 12.799, "beta": 109.23}, "sites": [["As", "4e", 0.1074, 0.1756, 0.4892], ["As", "4e", 0.374, 0.1972, 0.7646], ["Se", "4e", 0.1291, 0.6195, 0.5972], ["Se", "4e", 0.3164, 0.0914, 0.3468], ["Se", "4e", 0.4409, 0.7022, 0.3782]], "relaxed_in": "r²SCAN+rVV10", "starting_structure": "a measured one from the Crystallography Open Database"}, "values": {"host_band_gap_eV": 2.0, "stable_charges": [1, -1], "further_charges_may_be_stable": true, "transition_levels": [{"charges": "+1/-1", "above_valence_band_eV": 0.84, "below_conduction_band_eV": 1.16}], "formation_energy_with_fermi_level_at_valence_band_top_eV": {"+1": 0.28, "0": 1.17, "-1": 1.96}, "formation_energy_with_fermi_level_in_mid_gap_eV": 0.96, "growth_for_these_energies": {"favours_the_defect": "most", "chemical_potentials_from_elements_at_0_K_eV": {"P": 0.0, "Se": -0.23}, "in_equilibrium_with": ["elemental As", "elemental P"]}, "capture_of_a_carrier": {"charge_before": 0, "captures": "electron", "zero_phonon_line_eV": 1.21, "relaxation_energy_eV": 0.57, "mean_phonon_energy_meV": 10, "huang_rhys_factor": 55.1, "classical_barrier_to_nonradiative_capture_eV": 0.18, "emission_peak_if_radiative_eV": 0.64, "emission_width_at_300_K_eV": 0.41}}, "ground_state": {"method": "r²SCAN+rVV10", "program": "our DFT code", "energy_above_hull_meV_per_atom": 0, "magnetic_order": "none"}, "notes_on_the_results": {"notes": ["Charges from +1 to −1 were calculated, in a supercell of 60 atoms whose images lie 10.0 Å apart. There, at one mean-value k-point, away from Γ, VASP relaxed 63 defect structures with PBEsol, and then, with r²SCAN+rVV10, the best at each charge that the defect held. A relaxation stops, often at its first step in the second functional, once it is predicted to gain under 4 meV more in the first or 8 meV in the second, and that gain is counted. One that runs out of steps may have up to 50 meV left. The size correction (after Kumagai and Oba) uses a static permittivity of 7.4 to 14.9 by axis. Each of three sites of Se had its own search through the charges. The numbers here are for the site Se1, on which the defect costs least in r²SCAN+rVV10, to within 0.05 eV, at a charge of +1.", "Aligned by the mean electrostatic potential, HSE06's valence-band top lies 0.24 eV below r²SCAN+rVV10's, and its conduction-band bottom 0.27 eV above r²SCAN+rVV10's, whose gap is 1.49 eV with the supercell's settings. Unless it is said below, a deep level stays put while those edges move, so its depth changes by that edge's shift.", "With r²SCAN+rVV10, VASP also relaxed the states that are stable or nearly so in a larger supercell, of 120 atoms whose images lie 15.7 Å apart, and corrected them likewise. That changed their energies by +0.02 eV at +1, +0.02 eV at 0, +0.04 eV at 0 with the hole trapped and −0.06 eV at −1. The results include those changes, while the structures, the relaxation that follows a capture and any other state's energy are the first cell's. Counting from the valence-band top, the first cell alone gave (+1/0) unsettled at 0.87 eV; (0/−1) at 0.88 eV.", "The level (+1/−1) takes more than one electron at once, but there the charge 0 lies 0.05 eV higher, so near that a negative U isn't shown.", "At a charge of −1, it has 3 As at 2.29 to 2.66 Å, where Se had 2 As at 2.39 to 2.42 Å, and lies 0.4 Å off the site. At a charge of +1, it has 1 Se at 2.29 Å and 2 As at 2.34 to 2.38 Å, where Se had 2 As at 2.39 to 2.42 Å, and lies 0.4 Å off the site, and one Se atom has moved 1.0 Å towards the defect's site.", "At a charge of 0 the defect can capture an electron from the conduction-band bottom, which frees 1.21 eV. The atoms then move, by 12.0 amu^½ Å in mass-weighted distance, and give 0.57 eV to phonons, so the emission peaks at 0.64 eV. By the forces that set off that motion, the phonons' mean energy is 10 meV, and so the Huang–Rhys factor is 55. That makes the band 0.18 eV wide at half its height in the cold, and 0.41 eV at 300 K. The two states' parabolas cross 0.18 eV up, which is the classical barrier to capture without light. Any error in HSE06's gap passes into these energies. This capture is at the level (0/−1), 0.79 eV above the valence-band top and 1.21 eV below the conduction-band bottom. That isn't among the levels above, since the state at a charge of 0 misses being stable by 0.05 eV where it comes nearest. In that state, with one unpaired electron and 53% of the atoms' spin on one As, it has 1 Se at 2.33 Å and 2 As at 2.34 to 2.38 Å, where Se had 2 As at 2.39 to 2.42 Å, and lies 0.3 Å off the site, and one Se atom has moved 1.0 Å towards the defect's site. Stiff modes rule the phonons' mean energy, so the Huang–Rhys factor is a lower bound. In our tests in GaN, this method's emission peaks were 0.15 to 0.9 eV too low.", "The levels on the other sites are only for information, and are from r²SCAN+rVV10's energies in the first supercell, counted from HSE06's valence-band top. On Se2 it costs 0.15 eV less in mid-gap, and has (+1/−1) at 0.72 eV. On Se3 it costs 0.02 eV more in mid-gap, and has (+2/+1) at 0.21 eV; (+1/0) at 0.38 eV; (0/−1) at 0.79 eV.", "With the Fermi level less than 0.04 eV below the conduction-band bottom its energy is below zero, so it would form until it had pushed the Fermi level back."]}, "run_times": {"this_property": ["Our DFT code, r²SCAN single point (20 atoms, 20 k-points): 11 s on 4 vCPUs (AMD EPYC).", "Our DFT code, r²SCAN single point (20 atoms, 84 k-points): 28 s on 16 vCPUs (Intel Xeon).", "Our DFT code, r²SCAN single point with band energies, 4 runs (20 atoms): from 7 s (48 k-points, bands at 4 k-points) to 19 s (20 k-points, bands at 61 k-points) on 16 vCPUs, summing to 57 s.", "Our DFT code, HSE06 single point with band energies (20 atoms, 24 k-points, bands at 6 k-points): 3.5 min on 32 vCPUs (AMD EPYC).", "Our DFT code, r²SCAN DFPT Γ-point phonons, permittivity and Born charges with their ground state (20 atoms, 45 k-points, 140-point k-mesh for the density and further k-points of its own for the field's response): 4.2 min on 16 vCPUs (AMD EPYC).", "pydefect, finite-size charge corrections, 88 runs: 2 to 6 s each on 4 vCPUs, summing to 3.5 min.", "Its runs, timed or not, include those on the perfect crystal, and any on an element, but not those behind its hull of competing phases."]}}